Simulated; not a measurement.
{"formula": "C15H19NO2S", "space_group": "P-1", "property": "effective masses", "method": {"name": "r²SCAN+rVV10 without spin–orbit coupling or phonons, as the bare bands' conductivity masses, averaged over each edge's carriers at 300 K", "program": "The DFT code and BoltzTraP2 26.3.1"}, "notes": ["A carrier's mass is the harmonic mean over directions.", "The distance to the next band is the least at one k-point, among the states within 0.1 eV of the edge.", "A density-of-states mass gives the effective density of states at 300 K, and can lie under the conductivity mass where a band isn't parabolic.", "Values are capped at 50 mₑ. A heavier mass is only rough, and the interpolation's noise can make it far too light.", "Coordinates of k are in the reciprocal axes of the conventional cell."], "caution": "Some of these results are doubtful; see the notes after them.", "structure": {"cell": {"a": 7.099, "b": 9.287, "c": 11.236, "alpha": 78.36, "beta": 85.03, "gamma": 69.84}, "sites": [["C", "2i", 0.0208, 0.1928, 0.016], ["C", "2i", 0.0319, 0.1761, 0.1419], ["C", "2i", 0.083, 0.7002, 0.8024], ["C", "2i", 0.1018, 0.67, 0.0534], ["C", "2i", 0.0926, 0.6346, 0.4349], ["C", "2i", 0.1639, 0.0272, 0.216], ["C", "2i", 0.2038, 0.5646, 0.8733], ["C", "2i", 0.196, 0.7449, 0.3653], ["C", "2i", 0.2163, 0.5461, 0.9985], ["C", "2i", 0.2895, 0.0521, 0.3106], ["C", "2i", 0.322, 0.788, 0.4458], ["C", "2i", 0.3928, 0.2833, 0.2965], ["C", "2i", 0.405, 0.158, 0.2515], ["C", "2i", 0.4315, 0.8949, 0.3755], ["C", "2i", 0.4686, 0.8849, 0.8581], ["H", "2i", -0.0097, 0.6881, 0.5046], ["H", "2i", 0.0055, 0.6025, 0.3756], ["H", "2i", 0.0813, 0.7075, 0.7052], ["H", "2i", 0.1061, 0.6608, 0.1509], ["H", "2i", 0.1089, 0.0973, 0.971], ["H", "2i", 0.204, 0.5286, 0.481], ["H", "2i", 0.1864, 0.1076, 0.3794], ["H", "2i", 0.2264, 0.8428, 0.5176], ["H", "2i", 0.2649, 0.956, 0.1546], ["H", "2i", 0.2929, 0.6922, 0.2931], ["H", "2i", 0.31, 0.4373, 0.0505], ["H", "2i", 0.2983, 0.3134, 0.3751], ["H", "2i", 0.37, 1.0065, 0.8397], ["H", "2i", 0.3765, 0.811, 0.8874], ["H", "2i", 0.4325, 0.6794, 0.4904], ["H", "2i", 0.4377, 0.1279, 0.0654], ["H", "2i", 0.48, 0.3577, 0.2579], ["H", "2i", 0.4659, 0.1651, 0.6911], ["H", "2i", 0.4764, 0.0821, 0.5623], ["O", "2i", 0.3028, 0.4523, 0.7026], ["O", "2i", 0.4335, 0.3177, 0.8746], ["N", "2i", 0.3211, 0.4359, 0.8128], ["S", "2i", 0.0014, 0.9182, 0.2903]], "relaxed_in": "r²SCAN+rVV10", "starting_structure": "a measured one from the Crystallography Open Database"}, "values": {"electron_mass_mₑ": 17, "electron_masses_by_direction_mₑ": {"at 6° from a": 7.7, "at 11° from the normal to the ac plane": 22, "normal to the ab plane": "over 50"}, "electron_density_of_states_mass_mₑ": 11, "effective_density_of_conduction_states_at_300_K_per_cm3": 8.6e+20, "conduction_bottom_at": "zone-boundary point k = (0.5, 0.5, 0.5)", "distance_to_the_next_conduction_band_eV": 0.01, "hole_mass_mₑ": 19, "hole_masses_by_direction_mₑ": {"at 3° from a": 7.7, "at 12° from the normal to the ac plane": 33, "normal to the ab plane": "over 50"}, "hole_density_of_states_mass_mₑ": 10, "effective_density_of_valence_states_at_300_K_per_cm3": 8.3e+20, "valence_top_at": "zone-boundary point k = (0, 0.5, 0)", "distance_to_the_next_valence_band_eV": 0.04}, "ground_state": {"method": "r²SCAN+rVV10", "program": "dft", "energy_above_hull_meV_per_atom": 229, "magnetic_order": "none"}, "notes_on_the_results": {"notes": ["Electrons, whose edge lies at the zone-boundary point k = (0.5, 0.5, 0.5): 7.68 mₑ at 6° from a, 21.9 at 11° from the normal to the ac plane and 270 normal to the ab plane, with a harmonic mean of 16.7. Their density-of-states mass, with all bands and valleys, is 10.6 mₑ. At the edge's own wavevector, the next band lies 0.18 eV higher. Among the states within 0.1 eV of the edge, that vertical distance falls to about 0.01 eV.", "Holes, whose edge lies at the zone-boundary point k = (0, 0.5, 0): 7.73 mₑ at 3° from a, 33.3 at 12° from the normal to the ac plane and 390 normal to the ab plane, with a harmonic mean of 18.5. Their density-of-states mass, with all bands and valleys, is 10.3 mₑ. At the edge's own wavevector, the next band lies 0.05 eV lower. Among the states within 0.1 eV of the edge, that vertical distance falls to about 0.04 eV.", "HSE06 puts the conduction bottom at zone-boundary point k = (0.5, 0.5, 0), so the electrons' masses may differ from these.", "The remaining notes are on the crystal's structure and ground state.", "Its volume ends 9% smaller than in the measured structure from which it began. The calculation leaves out thermal and zero-point expansion.", "In our tests on crystals of molecules, so narrow a gap in r²SCAN+rVV10 was typically 25 to 40% narrower than HSE06's, which may itself be too narrow."], "on_the_method": {"known_error": "We have no test on crystals of molecules or on bands as narrow as its electrons' and holes', whose masses depend strongly on the functional, and whose real carriers often hop as small polarons."}}, "run_times": {"this_property": ["r²SCAN+rVV10 single point with band energies, 5 runs (76 atoms, 18 k-points): from 12 s (bands at 1 k-point) to 1.7 min (bands at 320 k-points) on 16 vCPUs, summing to 3.6 min.", "BoltzTraP2, band interpolation and Boltzmann transport (76 atoms, 4 bands, 273 irreducible k-points): 3 s on 4 vCPUs (AMD EPYC).", "Together these used 58 vCPU-minutes."]}}